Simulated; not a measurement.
{"formula": "La2ZnTiO6", "space_group": "P2_1/c", "property": "point defect", "of": {"defect": "Mg on La's site"}, "method": {"name": "r²SCAN supercell at one k-point, searched from several starting structures in PBEsol, corrected for its size, and set against HSE06's band edges", "program": "VASP 6.6.1, with our DFT code for the band edges and the permittivity, and pydefect 0.10.1 for the correction", "known_error": "Twenty-four acceptors' levels were 0.26 eV from measured ones on average, and mostly too deep; formation energies were 0.5 eV off for Schottky and Frenkel pairs, nearly all in halides, and a like calculation of neutral oxygen vacancies was 0.8 eV off."}, "notes": ["Charges from +1 to −1 were calculated, in a supercell of 80 atoms whose images lie 11.1 Å apart. There, at one mean-value k-point, away from Γ, VASP relaxed ten defect structures with PBEsol, and then, with r²SCAN, the best at each charge that the defect held. A relaxation stops, often at its first step in the second functional, once it is predicted to gain under 4 meV more in the first or 8 meV in the second, and that gain is counted. One that runs out of steps may have up to 50 meV left. The size correction (after Kumagai and Oba) uses a static permittivity of 37 to 40 by axis.", "This Mg has no valence electron left to give once the defect's charge is −1, so at +1 the further holes are on the host's atoms. Only the nearest neighbours are listed, so longer bonds may be left out. In such a compound of Ti, HSE06's gap may be too wide as well as too narrow, and the levels' depths err with it. The edges' error also passes into the formation energies of charged states, and of those with a shallow or localised carrier.", "The remaining notes are on the crystal's structure and ground state.", "In a wide-gap oxide of Ti, V, Nb, Ta, Mo or W, the gap in r²SCAN is typically 0 to 15% below the measured edge of absorption, by our tests."], "structure": {"cell": {"a": 5.568, "b": 5.629, "c": 9.651, "beta": 125.17}, "sites": [["La", "4e", 0.2572, 0.0387, 0.7492], ["Zn", "2a", 0, 0, 0], ["Ti", "2d", 0.5, 0, 0.5], ["O", "4e", 0.1773, 0.0205, 0.2588], ["O", "4e", 0.2628, 0.7023, 0.0421], ["O", "4e", 0.3433, 0.2192, 0.0446]], "relaxed_in": "r²SCAN", "starting_structure": "a measured one from the Crystallography Open Database"}, "values": {"host_band_gap_eV": 4.69, "stable_charges": [1, -1], "transition_levels": [{"charges": "+1/-1", "above_valence_band_eV": 0.61, "below_conduction_band_eV": 4.07}], "formation_energy_with_fermi_level_at_valence_band_top_eV": {"+1": 2.37, "-1": 3.6}, "formation_energy_with_fermi_level_in_mid_gap_eV": 1.25, "growth_for_these_energies": {"favours_the_defect": "most", "chemical_potentials_from_elements_at_0_K_eV": {"Mg": -5.12, "La": -7.78}, "in_equilibrium_with": ["O₂ gas at 1000 K and 1 bar", "solid ZnO from the Materials Project", "solid La₂Ti₂O₇ from the Materials Project", "solid La₂MgTiO₆ from the Materials Project"]}}, "ground_state": {"method": "r²SCAN", "program": "our DFT code", "energy_above_hull_meV_per_atom": 0, "magnetic_order": "none"}, "notes_on_the_results": {"notes": ["Aligned by the mean electrostatic potential, HSE06's valence-band top lies 0.79 eV below r²SCAN's, and its conduction-band bottom 0.55 eV above r²SCAN's, whose gap is 3.35 eV with the supercell's settings. Unless it is said below, a deep level stays put while those edges move, so its depth changes by that edge's shift.", "The level (+1/−1) takes more than one electron at once (negative U), and there the charge 0 lies 0.11 eV higher with its hole self-trapped (and its self-interaction taken out).", "At a charge of −1, it has 4 O at 2.00 to 2.12 Å, where La had 8 O at 2.40 to 2.80 Å (of which 5 O are now 3.26 to 3.60 Å away), and lies 1.0 Å off the site. At a charge of +1, it has 6 O at 2.07 to 2.87 Å, where La had 8 O at 2.40 to 2.80 Å (of which 2 O are now 3.04 to 3.20 Å away), and lies 0.6 Å off the site, and one O atom has moved 1.3 Å off its site, and two O have formed a bond of 1.50 Å.", "The following capture's numbers are only for information, and aren't settled, since one of its two states is never stable. At a charge of 0 the defect can capture an electron from the conduction-band bottom, which frees 4.18 eV. The atoms then move, by 2.2 amu^½ Å in mass-weighted distance, and give 0.72 eV to phonons, so the emission peaks at 3.46 eV. Of that relaxation, 0.28 eV is the correction for the cell's size, mostly for the ions' polarisation beyond it. The motion and its forces are only those within the cell. By the forces that set off that motion, the phonons' mean energy is 56 meV, and so the Huang–Rhys factor is 13. That makes the band 0.47 eV wide at half its height in the cold, and 0.53 eV at 300 K. The two states' parabolas cross 4.2 eV up, which is the classical barrier to capture without light. Any error in HSE06's gap passes into these energies. This capture is at the level (0/−1), 0.51 eV above the valence-band top and 4.18 eV below the conduction-band bottom. That isn't among the levels above, since the state at a charge of 0 misses being stable by 0.11 eV where it comes nearest. In that state the hole traps itself. 32% of its orbital is on one O, with 22% on one Zn and 17% in all on two more O nearby. The first O's bond to Zn, of 2.06 Å, shortens by 0.07 Å, its bond to Ti, of 2.06 Å, lengthens by 0.15 Å, and its 4 bonds to La, of 2.39 to 3.39 Å, change by between −0.02 and +0.08 Å. Farther out, one O at 2.72 Å moves most, by 0.22 Å.", "With the Fermi level at the valence-band top, the formation energy is 3.09 eV at a charge of 0. By these runs that charge is never stable.", "O₂ is taken as no richer than at 1000 K and 1 bar, and all else is at 0 K. With the Fermi level less than 1.09 eV below the conduction-band bottom its energy is below zero, so it would form until it had pushed the Fermi level back."]}, "run_times": {"this_property": ["Our DFT code, r²SCAN single point (20 atoms, 36 k-points): 17 s on 4 vCPUs (AMD EPYC).", "Our DFT code, HSE06 single point with band energies (20 atoms, 24 k-points, bands at 5 k-points): 2.1 min on 16 vCPUs (AMD EPYC).", "Our DFT code, r²SCAN single point with band energies (20 atoms, 72 k-points, bands at 4 k-points): 25 s on 4 vCPUs (AMD EPYC).", "Our DFT code, r²SCAN DFPT Γ-point phonons, permittivity and Born charges with their ground state (20 atoms, 36 k-points, further k-points of its own for the field's response): 48 s on 16 vCPUs (AMD EPYC).", "pydefect, finite-size charge corrections, 25 runs: 2 to 4 s each on 4 vCPUs (Intel Xeon), summing to 56 s.", "Its runs, timed or not, include those on the perfect crystal, and any on an element, but not those behind its hull of competing phases."]}}